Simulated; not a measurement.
{"formula": "Ti5RhPt4", "space_group": "P4/mmm", "property": "a calculation that gave no result", "of": {"calculation": "magnetocrystalline anisotropy", "settings": {"functional": "r2SCAN", "self-consistent": false}}, "method": {"name": "magnetocrystalline anisotropy, for the crystal as relaxed in r²SCAN", "program": "dft"}, "notes": ["The remaining notes are on the crystal's structure and ground state.", "r²SCAN can give a metal moments that are too large, or that the real one lacks, and can choose the wrong order."], "caution": "The crystal's structure or ground state is in some doubt; see the notes after the results.", "structure": {"cell": {"a": 2.834, "c": 18.989}, "sites": [["Ti", "1a", 0, 0, 0], ["Ti", "2g", 0, 0, 0.2029], ["Ti", "2g", 0, 0, 0.4062], ["Rh", "1d", 0.5, 0.5, 0.5], ["Pt", "2h", 0.5, 0.5, 0.1017], ["Pt", "2h", 0.5, 0.5, 0.3046]], "relaxed_in": "r²SCAN", "starting_structure": "a calculated one from the Alexandria database"}, "ground_state": {"method": "r²SCAN", "program": "dft", "energy_above_hull_meV_per_atom": 28, "magnetic_order": "antiferromagnetic", "kind_of_order_is_decided_in_this_method": false}, "notes_on_the_results": {"notes": ["The anisotropy is not settled, since the spins' response to spin–orbit coupling could not be solved.", "The remaining notes are on the crystal's structure and ground state.", "The magnetic order is undecided, since the lowest states are too close to rank with confidence."]}, "run_times": {"this_calculation": ["r²SCAN single point with force-theorem magnetic anisotropy, stopped by an error (20 atoms, 169 k-points, spin-polarised): 99 s on 16 vCPUs (AMD EPYC)."]}}